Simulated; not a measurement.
{"formula": "Ag5SiS4", "space_group": "Pmmn", "property": "Bader charges", "method": {"name": "r²SCAN, with Bader's analysis of the density", "program": "our DFT code", "known_error": "In our tests on over 100 crystals, our DFT code's and VASP's mean charges of an element differed by 0.01 e in the median, and by about 0.3 e at most, in perchlorates, where our DFT code's match a calculation with all the electrons."}, "notes": ["Sites are numbered by element in the order of the structure's list, and are given only where an element's atoms differ by 0.05 e or more.", "A Bader charge is not an oxidation state: in a salt it's usually smaller, and in an alloy it also counts how the atoms share the space.", "Our own script averages the atoms' charges, and gives any maximum of the density on a bond between two like atoms of a non-metal or metalloid to those atoms.", "Electrons between the atoms, as in an electride, count as an atom's unless the density has a maximum there."], "values": {"mean_charges_e": {"Ag": 0.34, "Si": 2.64, "S": -1.08}, "charges_of_unlike_sites_e": {"Ag1": 0.23, "Ag2": 0.37}, "mean_basin_volumes_Å3": {"Ag": 21.4, "Si": 6.1, "S": 26.0}}, "structure": {"origin_choice": 2, "cell": {"a": 7.422, "b": 10.128, "c": 5.772}, "sites": [["Ag", "2a", 0.25, 0.25, 0.1423], ["Ag", "8g", 0.0571, 0.1069, 0.7926], ["Si", "2b", 0.25, 0.75, 0.7486], ["S", "4e", 0.25, 0.5799, 0.9717], ["S", "4f", 0.5032, 0.25, 0.4405]], "relaxed_in": "r²SCAN", "starting_structure": "a calculated one from the Alexandria database"}, "ground_state": {"method": "r²SCAN", "program": "our DFT code", "energy_above_hull_meV_per_atom": 104, "magnetic_order": "none"}, "run_times": {"this_property": ["Our DFT code, r²SCAN single point with Bader charges (20 atoms, 224 k-points): 39 s on 16 vCPUs (Intel Xeon)."]}}